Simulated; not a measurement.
{"material": "amorphous SiO₂/largely crystalline HfO₂ with an oxide layer of 75% Y and 25% Eu", "family": "dipole layers between amorphous silica and largely crystalline hafnia", "design": {"dopant": "Y", "codopant": "Eu", "share": 25}, "added_cations_1e14_per_cm2": {"Eu": 1.81, "Y": 5.44}, "method": "Learned potentials made this structure. NEP89 quenched the two films, and PET-MAD relaxed them, and then, with every mass set to 25 u, melted the middle of the stack at 5000 K, held it at 3200 K for 4.5 ps, cooled it to 1400 K in 9 ps and then to 100 K, and relaxed it. r²SCAN in VASP at 420 eV (PAW, Γ point, dipole correction) then relaxed it for up to 12 steps, towards 0.12 eV/Å. Atoms tagged 0 stayed where the potentials put them, and those tagged 2 moved as one body. A threshold shift is the vacuum step of a blank, which is the same stack with a layer of HfO₂, less this stack's. The learned potential is poor for open 4f shells, so it melted Y in place of Eu, and only the DFT relaxation tells the two apart. There Eu is trivalent, with its 4f electrons held in the core, so their levels are left out of the gap. Our DFT code has no PAW file of Eu, Gd or Yb with 4f in the core, so VASP calculated these cells. The undoped ones are our DFT code's.", "check_against_measurements": "This method missed its check: for six elements, differences between mean shifts were 0.32 V off, where 0.25 was allowed and predicting no change gives 0.44. That supports a large change's direction, and not its size. The other quantities are unchecked. No measured shift was compared for Eu. Measured with Y alone, in other stacks: −0.14 V for 0.1 nm of its oxide, and −0.22 V for 0.7 nm (Zheng et al., IEEE Transactions on Electron Devices, 2022).", "limits": "There is no silicon channel, gate metal or fixed charge, and the layer was put at the interface by hand. The potentials have no explicit long-range electrostatics. PET-MAD's energies favour large dipoles more than r²SCAN's do, so it probably exaggerates differences between layers. The slab's free faces can set its gap. The melt's height is fixed by an assumed volume for each oxide, which the added thickness mostly repeats.", "note": "This is one small glass. Its step scatters from glass to glass by 0.6 to 1.2 V, depending on the layer, so only the mean of many is a prediction. A state's shares are of its weight inside VASP's PAW spheres, and another division would give other shares.", "zero_of_the_shifts": "The blank only adds HfO₂ to HfO₂, which should shift nothing, yet its vacuum step lies 0.26 ± 0.05 V from that of the stack with no layer, for an unknown cause. So the zero of these shifts is unsure by about that much, and those from the blank were mostly more negative than the measured ones.", "threshold_shift_of_all_cells_V": {"mean": -0.601, "standard_error": 0.073, "cells": 128, "mean_from_the_stack_with_no_layer": -0.336}, "r2SCAN": {"vacuum_step_hafnia_less_silica_eV": -0.427, "slab_gap_eV": 2.777, "highest_filled_state_shares": {"O": 0.85, "Si": 0.0, "Hf": 0.01, "Y": 0.03, "Eu": 0.11}, "lowest_empty_state_shares": {"O": 0.55, "Si": 0.45, "Hf": 0.0, "Y": 0.0, "Eu": 0.0}, "threshold_shift_V": -0.743, "largest_force_left_eV_per_angstrom": 0.113, "dopants": {"Eu": {"effective_coordination_number": 4.75, "oxygen_bond_angstrom": 2.239, "share_of_its_oxygens_on_Si": 0.62, "share_of_its_oxygens_on_Hf": 0.25}, "Y": {"effective_coordination_number": 5.15, "oxygen_bond_angstrom": 2.266, "share_of_its_oxygens_on_Si": 0.21, "share_of_its_oxygens_on_Hf": 0.75}}, "Si_O_Si_bridges": 42, "oxygens_on_one_Si": 11, "O_O_bonds": 0}, "structure_from_the_learned_potentials": {"cell_angstrom": [10.5, 10.5, 29.0], "elements": "O O O O O Si Si O O O O O O O Si O O Si O O O Si Si Si Si O O Si O O O Si O Si O O O O O O O Si O O O Si O Si O O Si Si O O Si O Si O O Si Si O O O Si O Si O O Si O Si Hf Hf Hf Hf Hf O O O O Hf O O Hf O Hf Hf Hf O O O O Hf O Hf O O O O O O O O O O O O O O O Hf Hf O Hf O Hf O O O Hf O Hf O O O O Hf O Hf O Hf Hf Hf O O O O O O O O O Hf O Y Y O O Eu Y O O O Y O O O O O Eu Y O Y", "tags": "11101111001111100001111010001011000001101101100001000001001011000110000121212121212221212211122211122221221121121221221211112211111121221221221111111111111111111111", "positions_angstrom": [[4.488, 7.052, 14.232], [5.552, 4.692, 13.471], [2.255, 4.853, 9.913], [6.349, 4.383, 5.635], [7.118, 8.994, 9.129], [4.752, 6.039, 12.996], [2.19, 5.993, 11.089], [4.882, 9.865, 15.796], [3.03, 7.819, 5.988], [0.044, 4.913, 8.366], [10.452, 1.453, 11.904], [7.519, 4.948, 10.95], [7.574, 10.05, 11.677], [7.563, 2.628, 12.027], [0.26, 6.706, 15.549], [4.617, 9.996, 6.156], [5.6, 1.878, 5.642], [1.66, 4.864, 8.422], [2.139, 3.711, 7.39], [0.998, 5.692, 14.478], [5.716, 6.723, 11.847], [7.606, 3.371, 10.623], [2.52, 8.803, 9.405], [7.954, 4.515, 5.9], [6.861, 6.385, 10.774], [3.749, 8.804, 8.336], [10.024, 2.492, 7.321], [2.183, 3.877, 5.769], [6.22, 2.91, 9.903], [4.959, 3.397, 7.715], [1.962, 0.897, 13.662], [0.414, 4.849, 13.219], [3.728, 3.622, 5.339], [8.817, 10.15, 6.036], [9.662, 0.844, 5.304], [1.021, 2.878, 5.174], [1.15, 9.013, 8.334], [9.386, 4.464, 13.619], [6.345, 6.524, 9.225], [2.187, 6.271, 7.827], [0.773, 5.689, 11.856], [3.373, 1.044, 10.787], [5.723, 0.973, 8.114], [9.568, 9.363, 10.204], [3.371, 5.749, 12.155], [6.803, 7.678, 8.186], [1.872, 5.429, 5.36], [10.202, 9.527, 8.818], [5.679, 7.827, 7.017], [2.61, 10.13, 10.315], [5.149, 3.364, 6.087], [10.038, 2.383, 5.693], [9.385, 9.998, 7.537], [8.171, 4.303, 7.515], [5.798, 0.552, 6.532], [3.772, 1.842, 9.426], [9.48, 3.697, 8.263], [8.848, 3.365, 5.153], [1.156, 3.394, 13.356], [4.233, 8.568, 6.822], [7.921, 9.024, 10.573], [8.927, 3.131, 9.675], [7.244, 10.468, 6.152], [8.555, 5.945, 5.383], [9.135, 7.288, 6.102], [2.375, 2.144, 11.419], [5.181, 2.292, 8.85], [8.223, 7.359, 7.461], [0.26, 7.228, 6.28], [1.817, 6.752, 6.315], [8.934, 8.699, 5.301], [1.296, 1.903, 12.606], [0.925, 1.363, 23.41], [5.145, 1.373, 19.626], [3.52, 3.114, 22.326], [2.452, 6.441, 18.391], [8.768, 6.614, 22.302], [3.886, 4.764, 18.025], [2.403, 4.862, 22.03], [6.342, 3.007, 19.829], [7.648, 4.864, 22.018], [6.2, 0.893, 15.873], [4.89, 3.118, 23.799], [7.332, 10.108, 23.836], [6.184, 1.362, 23.422], [1.347, 1.845, 19.006], [3.52, 6.615, 22.323], [10.109, 1.303, 19.77], [8.766, 10.113, 22.301], [2.077, 3.111, 23.847], [1.797, 2.809, 16.33], [9.045, 1.39, 18.086], [9.299, 6.017, 15.849], [6.185, 4.863, 23.419], [10.135, 3.113, 23.777], [0.929, 4.861, 23.412], [4.716, 2.094, 15.128], [6.264, 10.234, 19.826], [9.013, 6.654, 20.033], [4.93, 1.37, 21.84], [4.93, 8.364, 21.839], [7.334, 6.614, 23.833], [2.075, 6.614, 23.839], [9.281, 4.583, 18.043], [7.649, 8.363, 22.015], [10.177, 1.367, 21.821], [6.702, 5.099, 18.538], [0.041, 8.202, 15.029], [10.178, 8.367, 21.822], [6.476, 1.408, 17.878], [3.738, 10.222, 20.136], [6.186, 8.361, 23.417], [5.15, 7.855, 15.949], [7.333, 3.115, 23.835], [0.929, 8.364, 23.41], [3.967, 6.471, 20.111], [3.518, 10.117, 22.322], [4.889, 10.117, 23.794], [8.9, 10.111, 20.162], [2.074, 10.114, 23.843], [2.649, 3.136, 18.079], [7.791, 3.388, 16.184], [2.262, 10.447, 18.697], [1.536, 10.389, 16.844], [10.136, 6.615, 23.777], [4.889, 6.615, 23.799], [9.158, 3.138, 20.162], [7.748, 3.233, 18.256], [3.769, 1.318, 18.01], [5.079, 4.7, 19.669], [3.778, 3.081, 20.109], [10.25, 4.996, 19.739], [8.766, 3.114, 22.302], [0.056, 8.343, 19.731], [2.402, 1.366, 22.027], [10.177, 4.862, 21.824], [6.724, 6.673, 15.898], [2.404, 8.367, 22.029], [4.928, 4.868, 21.839], [9.797, 1.31, 14.893], [10.133, 10.119, 23.776], [7.648, 1.363, 22.024], [4.071, 7.505, 17.528], [7.71, 10.047, 18.406], [6.645, 8.304, 18.147], [2.907, 0.961, 15.497], [8.099, 6.662, 17.698], [0.853, 10.182, 20.098], [1.194, 6.572, 16.873], [5.445, 2.351, 13.036], [10.021, 9.957, 16.079], [8.037, 7.472, 11.019], [4.613, 0.855, 11.754], [1.978, 8.443, 18.774], [4.969, 8.416, 19.547], [1.437, 4.536, 18.777], [6.899, 1.193, 14.096], [9.432, 8.671, 18.036], [2.274, 7.491, 10.356], [7.759, 10.097, 16.347], [8.685, 0.961, 12.915], [7.532, 5.014, 14.734], [1.042, 6.589, 19.969], [10.208, 3.211, 15.656]]}, "structure_after_r2SCAN": {"cell_angstrom": [10.5, 10.5, 29.0], "elements": "O O O O O Si Si O O O O O O O Si O O Si O O O Si Si Si Si O O Si O O O Si O Si O O O O O O O Si O O O Si O Si O O Si Si O O Si O Si O O Si Si O O O Si O Si O O Si O Si Hf Hf Hf Hf Hf O O O O Hf O O Hf O Hf Hf Hf O O O O Hf O Hf O O O O O O O O O O O O O O O Hf Hf O Hf O Hf O O O Hf O Hf O O O O Hf O Hf O Hf Hf Hf O O O O O O O O O Hf O Y Y O O Eu Y O O O Y O O O O O Eu Y O Y", "tags": "11101111001111100001111010001011000001101101100001000001001011000110000121212121212221212211122211122221221121121221221211112211111121221221221111111111111111111111", "positions_angstrom": [[4.468, 7.055, 14.247], [5.422, 4.659, 13.431], [2.238, 4.848, 9.917], [6.349, 4.383, 5.635], [7.092, 9.002, 9.113], [4.664, 6.049, 13.0], [2.1, 5.98, 11.103], [4.738, 9.757, 15.816], [3.03, 7.819, 5.988], [0.044, 4.913, 8.366], [10.432, 1.486, 11.814], [7.474, 4.953, 10.932], [7.542, 10.059, 11.655], [7.49, 2.64, 12.033], [0.059, 6.572, 15.542], [4.617, 9.996, 6.156], [5.6, 1.878, 5.642], [1.66, 4.864, 8.422], [2.139, 3.711, 7.39], [0.849, 5.665, 14.428], [5.622, 6.691, 11.818], [7.554, 3.375, 10.624], [2.499, 8.772, 9.394], [7.954, 4.515, 5.9], [6.794, 6.381, 10.771], [3.749, 8.804, 8.336], [10.024, 2.492, 7.321], [2.183, 3.877, 5.769], [6.157, 2.907, 9.919], [4.959, 3.397, 7.715], [1.86, 0.856, 13.622], [0.312, 4.777, 13.183], [3.728, 3.622, 5.339], [8.817, 10.15, 6.036], [9.662, 0.844, 5.304], [1.021, 2.878, 5.174], [1.15, 9.013, 8.334], [9.301, 4.311, 13.587], [6.309, 6.528, 9.211], [2.187, 6.271, 7.827], [0.663, 5.647, 11.818], [3.353, 0.983, 10.723], [5.723, 0.973, 8.114], [9.53, 9.314, 10.179], [3.258, 5.788, 12.198], [6.803, 7.678, 8.186], [1.872, 5.429, 5.36], [10.202, 9.527, 8.818], [5.679, 7.827, 7.017], [2.537, 10.11, 10.282], [5.149, 3.364, 6.087], [10.038, 2.383, 5.693], [9.385, 9.998, 7.537], [8.171, 4.303, 7.515], [5.798, 0.552, 6.532], [3.712, 1.808, 9.359], [9.48, 3.697, 8.263], [8.848, 3.365, 5.153], [1.162, 3.391, 13.266], [4.233, 8.568, 6.822], [7.884, 9.022, 10.564], [8.875, 3.134, 9.663], [7.244, 10.468, 6.152], [8.555, 5.945, 5.383], [9.135, 7.288, 6.102], [2.432, 2.107, 11.427], [5.144, 2.28, 8.848], [8.223, 7.359, 7.461], [0.26, 7.228, 6.28], [1.817, 6.752, 6.315], [8.934, 8.699, 5.301], [1.275, 1.899, 12.553], [0.702, 1.144, 23.348], [4.922, 1.154, 19.589], [3.296, 2.894, 22.263], [2.252, 6.25, 18.358], [8.545, 6.394, 22.24], [3.686, 4.555, 18.012], [2.18, 4.643, 21.968], [6.1, 2.798, 19.796], [7.425, 4.645, 21.956], [6.044, 0.804, 15.833], [4.667, 2.898, 23.737], [7.109, 9.888, 23.773], [5.961, 1.142, 23.36], [1.124, 1.648, 19.0], [3.297, 6.396, 22.261], [9.877, 1.088, 19.721], [8.543, 9.894, 22.239], [1.854, 2.892, 23.784], [1.621, 2.654, 16.337], [8.832, 1.147, 18.031], [9.161, 5.747, 15.83], [5.962, 4.644, 23.357], [9.912, 2.894, 23.715], [0.706, 4.642, 23.35], [4.526, 1.944, 15.102], [6.029, 10.004, 19.742], [8.805, 6.429, 19.967], [4.706, 1.15, 21.778], [4.707, 8.144, 21.776], [7.11, 6.394, 23.771], [1.852, 6.394, 23.777], [9.11, 4.302, 17.978], [7.426, 8.143, 21.952], [9.954, 1.147, 21.758], [6.523, 4.903, 18.562], [-0.247, 8.071, 15.082], [9.954, 8.148, 21.76], [6.265, 1.222, 17.867], [3.514, 10.024, 20.097], [5.963, 8.142, 23.355], [5.1, 7.761, 16.036], [7.11, 2.895, 23.773], [0.706, 8.145, 23.348], [3.745, 6.258, 20.068], [3.295, 9.897, 22.26], [4.666, 9.897, 23.732], [8.648, 9.92, 20.117], [1.851, 9.895, 23.781], [2.444, 2.938, 18.1], [7.498, 3.207, 16.191], [2.036, 10.248, 18.671], [1.332, 10.204, 16.829], [9.913, 6.395, 23.714], [4.666, 6.396, 23.736], [8.917, 2.921, 20.108], [7.506, 3.026, 18.244], [3.544, 1.117, 17.989], [4.866, 4.491, 19.638], [3.559, 2.871, 20.07], [10.038, 4.781, 19.694], [8.543, 2.895, 22.24], [-0.161, 8.122, 19.684], [2.178, 1.146, 21.965], [9.954, 4.642, 21.762], [6.594, 6.45, 15.865], [2.181, 8.148, 21.967], [4.704, 4.649, 21.777], [9.678, 1.28, 14.978], [9.91, 9.9, 23.714], [7.425, 1.144, 21.962], [3.867, 7.306, 17.468], [7.483, 9.849, 18.354], [6.377, 8.115, 17.982], [2.735, 0.788, 15.502], [7.909, 6.44, 17.653], [0.598, 9.966, 20.021], [0.974, 6.408, 16.875], [5.26, 2.288, 12.984], [9.794, 9.878, 16.091], [7.964, 7.474, 11.019], [4.628, 0.714, 11.616], [1.8, 8.239, 18.77], [4.723, 8.205, 19.485], [1.227, 4.346, 18.738], [6.759, 1.161, 14.074], [9.183, 8.471, 18.013], [2.215, 7.468, 10.34], [7.535, 9.935, 16.298], [8.655, 0.974, 12.936], [7.373, 4.823, 14.676], [0.817, 6.377, 19.912], [10.046, 3.197, 15.806]]}, "run_times": ["melt and quench of 2 cells with the learned potential PET-MAD, 64 runs (164 atoms): 2,312 to 5,777 s each on 4 vCPUs (AMD EPYC, Intel Xeon).", "r²SCAN relaxation in VASP, 128 runs (164 atoms): 1,114 to 4,416 s each on 16 vCPUs (AMD EPYC, Intel Xeon).", "HSE06 single point in VASP, 4 runs (164 atoms): 1,417 to 2,151 s each on 16 vCPUs (AMD EPYC)."]}